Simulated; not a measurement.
{"formula": "TlVI4", "space_group": "P-1", "property": "effective masses", "method": {"name": "r²SCAN+U+rVV10 without spin–orbit coupling or phonons, as the bare bands' conductivity masses, averaged over each edge's carriers at 300 K", "program": "The DFT code and BoltzTraP2 26.3.1", "known_error": "We have no test on magnets, whose masses depend strongly on the functional and the U."}, "notes": ["A carrier's mass is the harmonic mean over directions.", "The distance to the next band is the least at one k-point, among the states within 0.1 eV of the edge.", "A density-of-states mass is that of one band with both spins which would hold as many carriers.", "The moments are held in their order, which a real crystal may have lost at 300 K. Another order, even of nearly the same energy, can halve or double a heavy mass.", "These masses can depend strongly on the U, and with the same U two codes differed by a quarter in one of our tests. Real carriers in such a crystal may hop as small polarons, which are left out.", "Coordinates of k are in the reciprocal axes of the conventional cell.", "The remaining notes are on the crystal's structure and ground state.", "In our tests on five chlorides and bromides, the gap in r²SCAN with a U was up to 1.5 eV too narrow.", "With spin–orbit coupling a gap in r²SCAN+U+rVV10 is usually too narrow, so it needn't be nearer the real one than the gap without.", "r²SCAN+U+rVV10 can choose the wrong magnetic order, or give one to a crystal that really has none.", "With a U, an order of the d orbitals can distort a crystal far more than it really does."], "caution": "Some of these results are doubtful; see the notes after them.", "structure": {"cell": {"a": 4.113, "b": 6.985, "c": 8.461, "alpha": 106.01, "beta": 90.31, "gamma": 106.49}, "sites": [["Tl", "1a", 0, 0, 0], ["V", "1f", 0.5, 0, 0.5], ["I", "2i", 0.1202, 0.2365, 0.4141], ["I", "2i", 0.3603, 0.7235, 0.1871]], "relaxed_in": "r²SCAN+U+rVV10 (U = 1 eV on V)", "starting_structure": "a calculated one from the Alexandria database"}, "values": {"electron_mass_mₑ": 1.3, "electron_masses_by_direction_mₑ": {"at 18° from c": 0.46, "at 22° from a": 5.6, "at 13° from the normal to the ac plane": 23}, "electron_mass_within_layers_mₑ": 0.85, "electron_density_of_states_mass_mₑ": 2.9, "effective_density_of_conduction_states_at_300_K_per_cm3": 1.2e+20, "conduction_bottom_at": "near k = (0.34, −0.65, 0.1)", "distance_to_the_next_conduction_band_of_its_spin_eV": 1.1, "distance_to_the_conduction_bottom_of_the_other_spin_eV": 1.7, "hole_mass_mₑ": 0.74, "hole_masses_by_direction_mₑ": {"at 14° from [1−11]": 0.34, "at 28° from the normal to the bc plane": 1.1, "at 12° from [1−1−1]": 4.7}, "hole_mass_within_layers_mₑ": 0.59, "hole_density_of_states_mass_mₑ": 1.0, "effective_density_of_valence_states_at_300_K_per_cm3": 2.6e+19, "valence_top_at": "zone-boundary point k = (0, 0, 0.5)", "distance_to_the_next_valence_band_of_its_spin_eV": 0.28, "distance_to_the_valence_top_of_the_other_spin_eV": 0.06}, "ground_state": {"method": "r²SCAN+U+rVV10", "program": "dft", "energy_above_hull_meV_per_atom": 51, "magnetic_order": "ferromagnetic", "kind_of_order_is_decided_in_this_method": false}, "notes_on_the_results": {"notes": ["Spin–orbit coupling, which is left out, takes much of r²SCAN+U+rVV10's gap, so the real masses may be far from these, and even several times lighter.", "The gap of these bands, 0.12 eV, is well under HSE06's, 0.89, but HSE06 can overstate the gaps of such compounds, so either may be the nearer.", "The real crystal may be a metal, without these band edges.", "The remaining notes are on the crystal's structure and ground state.", "The crystal's relaxation began in space group C2/m with 6 atoms in the primitive cell, and didn't keep that symmetry.", "The magnetic order is undecided, since the lowest states are too close to rank with confidence."]}, "run_times": {"this_property": ["r²SCAN+U+rVV10 single point with band energies, 6 runs (6 atoms, 192 k-points, spin-polarised): from 16 s (bands at 1 k-point) to 49 s (bands at 320 k-points) on 16 vCPUs (Intel Xeon), summing to 3.8 min.", "BoltzTraP2, band interpolation and Boltzmann transport (6 atoms, 5 bands, 656 irreducible k-points): 12 s on 4 vCPUs (AMD EPYC).", "Together these used 61 vCPU-minutes."]}}